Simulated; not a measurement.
{"formula": "Ba6RhF", "space_group": "C2/m", "property": "electric field gradients and quadrupole couplings", "method": {"name": "r²SCAN+rVV10", "program": "dft", "known_error": "In our tests on 74 crystals, none a known magnet or with a U, 83 quadrupole couplings lay typically 10% from the measured ones, but small ones can be far off, and in four salts with nearly degenerate d orbitals Fe's Mössbauer splittings were mostly 1.6 to 3 times too large."}, "notes": ["The gradients are for atoms at rest. Vzz is the tensor's principal value of largest size. A coupling is the size of eQVzz/h, for the isotope's tabulated quadrupole moment Q (Stone, IAEA, INDC(NDS)-0833, 2021). A site's number counts its element's sites in the structure's order.", "The gradients are those of the magnetic state, whose order, uneven filling of the orbitals or slight distortion can give a site a gradient or an asymmetry that the structure's symmetry forbids. Where it makes a site's atoms differ, the largest is given. An NQR line leaves out the hyperfine field of that order, which would split it."], "caution": "Some of these results are doubtful; see the notes after them.", "structure": {"cell": {"a": 7.704, "b": 13.195, "c": 7.678, "beta": 111.8}, "sites": [["Ba", "4i", 0.2392, 0, 0.7549], ["Ba", "8j", 0.238, 0.3483, 0.7422], ["Rh", "2a", 0, 0, 0], ["F", "2d", 0, 0.5, 0.5]], "relaxed_in": "r²SCAN+rVV10", "starting_structure": "a calculated one from the Alexandria database"}, "values": {"sites": {"Ba1": {"Vzz_1e21_V_per_m2": 2.81, "asymmetry": 0.14, "Vzz_axis": "at 84° to its shortest bond (to Rh)", "isotope": "137Ba", "quadrupole_coupling_size_MHz": 16.0, "highest_NQR_line_MHz": 8.05}, "Ba2": {"Vzz_1e21_V_per_m2": 2.3, "asymmetry": 0.61, "Vzz_axis": "at 71° to its shortest bond (to F)", "isotope": "137Ba", "quadrupole_coupling_size_MHz": 13.1, "highest_NQR_line_MHz": 6.95}, "Rh": {"Vzz_1e21_V_per_m2": -1.66, "asymmetry": 0.97}, "F": {"Vzz_1e21_V_per_m2": -0.15, "asymmetry": 0.68}}}, "ground_state": {"method": "r²SCAN+rVV10", "program": "dft", "energy_above_hull_meV_per_atom": 83, "magnetic_order": "ferromagnetic"}, "notes_on_the_results": {"notes": ["At Rh and F, a coarser mesh of k-points may change the gradient by up to a quarter, or by 0.04 × 10²¹ V/m² where it is small.", "Where the asymmetry is near 1, Vzz's sign and axis say little.", "The remaining notes are on the crystal's structure and ground state.", "DFT often gives a metal weak moments that the real one lacks, so this one's may not be real."]}, "run_times": {"this_property": ["r²SCAN+rVV10 single point with electric field gradients, with its SCF unconverged (8 atoms, 1,200 k-points, spin-polarised): 17 min on 16 vCPUs (Intel Xeon).", "r²SCAN+rVV10 single point with electric field gradients, 2 runs (8 atoms, spin-polarised): 5.8 min (1,200 k-points) and 9.8 min (576 k-points) on 16 vCPUs (AMD EPYC).", "Together these used 8.8 vCPU-hours."]}}